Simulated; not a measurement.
{"formula": "MgGaO(BO3)", "space_group": "Pnma", "property": "Bader charges", "method": {"name": "r²SCAN, with Bader's analysis of the density", "program": "our DFT code", "known_error": "In our tests on over 100 crystals, our DFT code's and VASP's mean charges of an element differed by 0.01 e in the median, and by about 0.3 e at most, in perchlorates, where our DFT code's match a calculation with all the electrons."}, "notes": ["Sites are numbered by element in the order of the structure's list, and are given only where an element's atoms differ by 0.05 e or more.", "A Bader charge is not an oxidation state: in a salt it's usually smaller, and in an alloy it also counts how the atoms share the space.", "Our own script averages the atoms' charges, and gives any maximum of the density on a bond between two like atoms of a non-metal or metalloid to those atoms.", "The remaining notes are on the crystal's structure and ground state.", "The gap in r²SCAN is typically 20 to 30% too narrow, by our tests."], "structure": {"cell": {"a": 9.219, "b": 3.061, "c": 9.305}, "sites": [["Mg", "4c", 0.1035, 0.25, 0.1851], ["Ga", "4c", 0.1155, 0.25, 0.5677], ["B", "4c", 0.1657, 0.25, 0.8703], ["O", "4c", 0.008, 0.25, 0.3849], ["O", "4c", 0.0214, 0.25, 0.8706], ["O", "4c", 0.244, 0.25, -0.0002], ["O", "4c", 0.2419, 0.25, 0.7401]], "relaxed_in": "r²SCAN", "starting_structure": "a calculated one from the Materials Project"}, "values": {"mean_charges_e": {"Mg": 1.77, "Ga": 2.0, "B": 2.41, "O": -1.55}, "charges_of_unlike_sites_e": {"O1": -1.38, "O2": -1.66, "O3": -1.56, "O4": -1.59}, "mean_basin_volumes_Å3": {"Mg": 4.6, "Ga": 7.1, "B": 1.5, "O": 13.1}}, "ground_state": {"method": "r²SCAN", "program": "our DFT code", "energy_above_hull_meV_per_atom": 0, "magnetic_order": "none"}, "run_times": {"this_property": ["Our DFT code, r²SCAN single point with Bader charges (28 atoms, 144 k-points): 14 s on 16 vCPUs (AMD EPYC)."]}}